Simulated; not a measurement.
{"formula": "KVTeO6", "space_group": "P-31c", "property": "band gap", "method": {"name": "HSE06, without phonons or spin–orbit coupling, but for the values that name the coupling", "program": "dft", "known_error": "In our tests on 25 oxides of early transition metals to which it gave 2 to 4 eV, HSE06 missed the measured gap, mostly an edge of absorption, by 0.4 eV on average, and was usually too wide."}, "notes": ["The change that spin–orbit coupling makes to the gap is from HSE06 made self-consistent with it."], "values": {"band_gap_eV": 3.01, "gap_type": "indirect", "valence_top_at": "M", "conduction_bottom_at": "Γ", "least_direct_gap_eV": 3.19, "least_direct_gap_at": "Γ", "band_gap_with_spin_orbit_eV": 3.02, "least_direct_gap_with_spin_orbit_eV": 3.18}, "structure": {"cell": {"a": 5.109, "c": 11.887}, "sites": [["K", "2b", 0, 0, 0], ["V", "2c", "1/3", "2/3", 0.25], ["Te", "2d", "2/3", "1/3", 0.25], ["O", "12i", 0.007, 0.3954, 0.1597]], "relaxed_in": "r²SCAN", "starting_structure": "a calculated one from the Alexandria database"}, "ground_state": {"method": "r²SCAN", "program": "dft", "energy_above_hull_meV_per_atom": 56, "band_gap_eV": 1.89, "band_gap_with_spin_orbit_eV": 1.89, "magnetic_order": "none"}, "notes_on_the_results": {"notes": ["The remaining notes are on the crystal's structure and ground state.", "The crystal lies 56 meV per atom above another structure of this formula, one from our own calculations in space group Ima2."]}, "run_times": {"this_property": ["HSE06 single point with band energies (18 atoms, 48 k-points, bands at 2 k-points): 21 s on 16 vCPUs (AMD EPYC).", "HSE06 single point (18 atoms, 32 k-points): 11 s on 16 vCPUs (Intel Xeon).", "HSE06+SOC single point (18 atoms, 32 k-points): 77 s on 16 vCPUs (AMD EPYC).", "Together these used 29 vCPU-minutes."]}}